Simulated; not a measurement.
{"title": "On LaF₃(0001), AlCl(CH₃)₂ hands one Cl to one La atom that has 2 already, and leaves with one of the surface's halogen atoms", "sort": "barrier of a ligand exchange", "process": "A model of a step in thermal atomic layer etching. Materials and reagents are varied systematically, so this pair needn't be a known or workable etch.", "equation": "F* + AlCl(CH₃)₂ → Cl* + AlF(CH₃)₂", "notation": "A star marks what is bound to the surface. Each gas is the one written molecule, though some would condense or form dimers, as those of Al and Ga do strongly.", "surface": "LaF₃(0001). The reacting atom is one of the top La atoms, chosen for its low coordination. Before any exchange it has 9 F as neighbours, of which no F is terminal. Only paths that hand the ligand to that atom were searched. It already carries 2 Cl in place of as many of the surface's F, in the lowest form that a search with the potential and DFT's relaxations found.", "series": [{"series": "On fluorides and fluorinated surfaces, AlCl(CH₃)₂ hands one Cl to a metal atom that has 2 already, and leaves with one of the surface's halogen atoms", "what_changes": "the surface", "here": "LaF₃(0001)"}, {"series": "On LaF₃(0001), a reagent hands one Cl to one La atom that has 2 already, and leaves with one of the surface's halogen atoms", "what_changes": "the reagent", "here": "AlCl(CH₃)₂"}, {"series": "On LaF₃(0001), AlCl(CH₃)₂ hands one Cl after another to one La atom", "what_changes": "the number that the atom has already", "here": 2}], "method": {"slab": "The slab was cut from the crystal, at r²SCAN+rVV10's lattice, as a stoichiometric and nonpolar one whose ending the learned potential PET-MAD chose. Both its sides were relaxed in r²SCAN+rVV10 before its lowest atoms were held. For this record DFT relaxed all but the 24 held atoms of the slab's 108 (La₂₇Cl₂F₇₉), in a periodic cell of 12.39 by 12.39 Å at 60° (1.33 nm²) that is 27.5 Å high.", "dft": "Plane-wave PAW DFT, with a cutoff of 570 eV (around which the plane waves fade out), the Γ point alone, Gaussian smearing of 0.02 eV and a dipole correction. Each gas is one molecule in a box, at the same cutoff. Structures were converged on r²SCAN+rVV10's own forces, to 0.03 eV/Å unless a doubt says otherwise, by our optimiser, in which a learned potential only chooses the next point. Each energy is then a single point with a search for lower electronic states, magnetic ones included. The values in HSE06-D3(BJ), rev-vdW-DF2, RPBE and ωB97M-V are such single points on r²SCAN+rVV10's structures, and not those methods' own minima or saddles. RPBE has no dispersion term, so can put a state that dispersion binds, as it does a large adsorbed molecule, far too high.", "search": "Paths were searched with the potential PET-MAD (PET-MAD-S 1.6, learned from r²SCAN without spin), with D3(BJ) added. From 16 choices of reacting atoms it relaxed 262 poses with the bonds half made, tried to climb from 42 of them to saddles, and drove the bonds from 20 other starts, and found 28 paths, repeats included. The choices were of these sorts: Al goes to a bridging F of the same La atom; Al goes to a bridging F that isn't bonded to that La atom. 6 of the lowest paths were then tried in the DFT run that was kept. The record gives one that runs downhill from the gas if there is one, and otherwise the lowest, preferring those without side reactions. Each saddle has a negative curvature in DFT, and was followed down on both sides. A lower path, or another reaction altogether, may exist. Any barrier between the gas and the path's start wasn't searched for in DFT. Where a path's products lie above its saddle, it was ranked mostly by their energy in the potential. The potential also searched for deeper bound states, from about 30 starts in which the ligand had already passed.", "zero_point_terms": "They are harmonic, from the vibrations of 13 atoms at and around the reacting bonds, with all the others held.", "warnings": "The optimiser's points go through the program's interface for dynamics, which can warn of a trajectory's energy whenever the search jumps to an unrelated structure. A real change of electronic state at a given structure shows against its single point, and is then listed as a doubt."}, "known_errors": ["This sort missed our check against the temperatures at which chlorosilanes begin to exchange Cl for F on fluoride powders, which tests only an order. Over 14 cases, the path's highest point over the free reagent in r²SCAN+rVV10 put 16 of 22 like pairs (73%) in the measured order, where the mark was 75% and chance gives 50%. No other reagent or sort of surface was tested. Si(CH₃)₄, which doesn't react, lay above SiCl₄ on 5 of the 5 fluorides that have both values, where the mark was 5 of 6. No single step's measured barrier was found.", "A search with twice the effort and another seed led DFT to a highest saddle or a product over 0.1 eV lower in 8 of 28 repeated cases (by up to 1.19 eV), and to another sort of outcome in 3. On bare oxides alone, it found a lower one in 4 of 7. A finer k-mesh changed 14 cases' energies by 0.003 eV on average (0.4% of their mean size), and by at most 0.01.", "Molecules and crystals passed our check of the changes between like cases, against measured or tabulated enthalpies, which include the vibrations that these energies lack. r²SCAN+rVV10's mean errors, with their shares of the enthalpies' mean size, were 0.17 eV (5%) for 19 sublimations of halides, 0.10 eV (9%) for 13 gaseous dimers and adducts, 0.31 eV (33%) for 9 gas reactions that each exchange two to four F for Cl (half of it from InF₃ alone) and 0.33 eV (35%) for 4 reactions that form gaseous acetylacetonates. In the first two groups its values mostly lie above the enthalpies. On r²SCAN+rVV10's structures the four shares were 4, 8, 50 and 52% in HSE06-D3(BJ); 11, 10, 39 and 46% in rev-vdW-DF2; 43, 42, 41 and 53% in RPBE; 4, 5, 35 and 24% in ωB97M-V.", "Energies are electronic ones, extrapolated to no smearing, with no zero-point, thermal or entropy terms and no spin–orbit coupling. They hold for this slab and coverage, and the slab's size wasn't varied for this case."], "doubts": ["Some of these results are doubtful; see the notes after them."], "reacting_bonds": {"site_and_mechanism": "Al goes to a bridging F of the same La atom", "bonds_to_form": ["Cl110–La27", "Al109–F97"], "bonds_to_break": ["Al109–Cl110"], "bonds_free_to_break_or_stay": ["F97–La14", "F97–La27"]}, "outcome": "One saddle was found on the path. This path's largest rise is from the path's end to the products apart. Off this path, a larger rise is the leaving molecule's desorption (with any later settling of the surface), after the exchange, from the most strongly bound state that a separate search found.", "values": [{"quantity": "barrier", "definition": "The energy of the saddle less that of the adsorbed complex. The path itself starts 0.21 eV above the latter, and no barrier between those two was calculated.", "eV": {"r²SCAN+rVV10": 0.61, "HSE06-D3(BJ)": 0.62, "rev-vdW-DF2": 0.54, "RPBE": 0.5, "ωB97M-V": 0.55}, "agreement": "The slab's 4 methods with dispersion span 0.08 eV, or 13% of r²SCAN+rVV10's value.", "zero_point_term_to_add_eV": {"r²SCAN+rVV10": 0.0}}, {"quantity": "saddle's energy from the gas", "definition": "The energy of the saddle less that of the reactants apart. It's negative where the saddle lies below the gas's level.", "eV": {"r²SCAN+rVV10": -1.28, "HSE06-D3(BJ)": -1.34, "rev-vdW-DF2": -1.05, "RPBE": -0.03, "ωB97M-V": -1.33}, "agreement": "The slab's 4 methods with dispersion agree on the sign, and span 0.29 eV, or 23% of r²SCAN+rVV10's value.", "zero_point_term_to_add_eV": {"r²SCAN+rVV10": 0.06}}, {"quantity": "reverse barrier", "definition": "The energy of the saddle less that of the path's end.", "eV": {"r²SCAN+rVV10": 1.06, "HSE06-D3(BJ)": 1.08, "rev-vdW-DF2": 0.93, "RPBE": 0.73, "ωB97M-V": 1.02}, "agreement": "The slab's 4 methods with dispersion span 0.15 eV, or 14% of r²SCAN+rVV10's value.", "zero_point_term_to_add_eV": {"r²SCAN+rVV10": -0.01}}, {"quantity": "largest rise", "definition": "Each method's own largest rise from one state to a later one, between the reactants and the products, among the path's states that it calculated. In r²SCAN+rVV10 it's from the path's end to the products apart.", "eV": {"r²SCAN+rVV10": 2.0, "HSE06-D3(BJ)": 2.01, "rev-vdW-DF2": 1.66, "RPBE": 0.65, "ωB97M-V": 1.96}, "agreement": "The slab's 4 methods with dispersion span 0.35 eV, or 17% of r²SCAN+rVV10's value.", "zero_point_term_to_add_eV": {"r²SCAN+rVV10": -0.06}}, {"quantity": "adsorption energy", "definition": "The energy of the adsorbed complex less that of the reactants apart. It's negative where the gas binds. That state is a chemically bound adduct, with Al109–F97 formed. Only places near the reacting sites were searched.", "eV": {"r²SCAN+rVV10": -1.89, "HSE06-D3(BJ)": -1.97, "rev-vdW-DF2": -1.58, "RPBE": -0.53, "ωB97M-V": -1.89}, "agreement": "The slab's 4 methods with dispersion agree on the sign, and span 0.39 eV, or 21% of r²SCAN+rVV10's value. RPBE, without dispersion, has the same sign as r²SCAN+rVV10.", "zero_point_term_to_add_eV": {"r²SCAN+rVV10": 0.06}}, {"quantity": "reaction energy", "definition": "The energy of the products apart less that of the reactants apart. It's negative where the step releases energy. The surface after was relaxed from this path's end, and may not be in its lowest form.", "eV": {"r²SCAN+rVV10": -0.33, "HSE06-D3(BJ)": -0.41, "rev-vdW-DF2": -0.31, "RPBE": -0.11, "ωB97M-V": -0.4}, "agreement": "The slab's 4 methods with dispersion agree on the sign, and span 0.10 eV, or 30% of r²SCAN+rVV10's value. RPBE, without dispersion, has the same sign as r²SCAN+rVV10.", "zero_point_term_to_add_eV": {"r²SCAN+rVV10": 0.01}}, {"quantity": "reaction energy before anything leaves", "definition": "The energy of the path's end less that of the reactants apart.", "eV": {"r²SCAN+rVV10": -2.34, "HSE06-D3(BJ)": -2.42, "rev-vdW-DF2": -1.97, "RPBE": -0.76, "ωB97M-V": -2.35}, "agreement": "The slab's 4 methods with dispersion agree on the sign, and span 0.45 eV, or 19% of r²SCAN+rVV10's value. RPBE, without dispersion, has the same sign as r²SCAN+rVV10.", "zero_point_term_to_add_eV": {"r²SCAN+rVV10": 0.06}}, {"quantity": "desorption energy of what leaves", "definition": "The energy of the products apart less that of the path's end. It includes the surface's relaxation afterwards, and no barrier to it was searched for.", "eV": {"r²SCAN+rVV10": 2.0, "HSE06-D3(BJ)": 2.01, "rev-vdW-DF2": 1.66, "RPBE": 0.65, "ωB97M-V": 1.96}, "agreement": "The slab's 4 methods with dispersion agree on the sign, and span 0.35 eV, or 17% of r²SCAN+rVV10's value. RPBE, without dispersion, has the same sign as r²SCAN+rVV10.", "zero_point_term_to_add_eV": {"r²SCAN+rVV10": -0.06}}, {"quantity": "energy of the deepest bound state that a separate search found", "definition": "From the reactants apart. The potential proposed it, and DFT relaxed it. The way into it wasn't calculated. In it the exchange is done, and the molecule that is to leave is still adsorbed. It has the bonds La7–F97 2.41, La14–Cl110 2.90, La15–Cl110 3.07, La27–Cl110 3.10, F90–Al109 1.81, F97–Al109 1.74, Al109–C111 1.95 and Al109–C115 1.95 Å.", "eV": {"r²SCAN+rVV10": -2.45, "HSE06-D3(BJ)": -2.55, "rev-vdW-DF2": -2.12, "RPBE": -1.01, "ωB97M-V": -2.49}, "agreement": "The slab's 4 methods with dispersion agree on the sign, and span 0.43 eV, or 18% of r²SCAN+rVV10's value. RPBE, without dispersion, has the same sign as r²SCAN+rVV10."}, {"quantity": "rise from that state", "definition": "The energy of the leaving gas and the surface after the step, less that state's. It is the leaving molecule's desorption (with any later settling of the surface), after the exchange, from the most strongly bound state that a separate search found. It matters only if the molecule reaches that state. The other values count from the path's own states.", "eV": {"r²SCAN+rVV10": 2.12, "HSE06-D3(BJ)": 2.14, "rev-vdW-DF2": 1.81, "RPBE": 0.91, "ωB97M-V": 2.09}, "agreement": "The slab's 4 methods with dispersion span 0.33 eV, or 16% of r²SCAN+rVV10's value."}], "rate_constants": {"about": "log₁₀ of rates in s⁻¹ over one saddle at one site, by harmonic transition-state theory. Each takes its method's energies, and r²SCAN+rVV10's quantum vibrations of the atoms that the zero-point terms cover, with those under 50 cm⁻¹ raised to that. The spread is that of the methods with dispersion. It isn't the whole error, since tunnelling, other paths, anharmonic motion and the other atoms' entropy are left out. None is given where a barrier is too low for the theory, or from a molecule that the method binds by under 3kT. They haven't been checked against measurements, and aren't rates of growth or etching.", "tables": [{"of": "From the adsorbed complex over the saddle. The molecule can desorb instead, so this doesn't rank gases by how readily they react. The products lie above this saddle, so the whole step can be far slower.", "rates": [{"celsius": 150, "log10_per_second": {"r²SCAN+rVV10": 5.5, "HSE06-D3(BJ)": 5.4, "rev-vdW-DF2": 6.4, "RPBE": 6.9, "ωB97M-V": 6.2}, "spread_in_decades": 1.0}, {"celsius": 250, "log10_per_second": {"r²SCAN+rVV10": 6.9, "HSE06-D3(BJ)": 6.8, "rev-vdW-DF2": 7.6, "RPBE": 8.0, "ωB97M-V": 7.4}, "spread_in_decades": 0.8}, {"celsius": 350, "log10_per_second": {"r²SCAN+rVV10": 7.8, "HSE06-D3(BJ)": 7.8, "rev-vdW-DF2": 8.4, "RPBE": 8.8, "ωB97M-V": 8.3}, "spread_in_decades": 0.6}]}, {"of": "Backwards from the path's end over the saddle. The molecule can desorb instead, so this doesn't rank gases by how readily they react.", "rates": [{"celsius": 150, "log10_per_second": {"r²SCAN+rVV10": 0.3, "HSE06-D3(BJ)": 0.2, "rev-vdW-DF2": 1.9, "RPBE": 4.3, "ωB97M-V": 0.8}, "spread_in_decades": 1.7}, {"celsius": 250, "log10_per_second": {"r²SCAN+rVV10": 2.8, "HSE06-D3(BJ)": 2.6, "rev-vdW-DF2": 4.0, "RPBE": 6.0, "ωB97M-V": 3.2}, "spread_in_decades": 1.4}, {"celsius": 350, "log10_per_second": {"r²SCAN+rVV10": 4.4, "HSE06-D3(BJ)": 4.3, "rev-vdW-DF2": 5.5, "RPBE": 7.1, "ωB97M-V": 4.7}, "spread_in_decades": 1.2}]}]}, "notes": ["The potential also found a route to the products apart with no saddle, whose top it puts at -0.4 eV, so the gas may be able to leave without crossing this one.", "The bond Al109–F97 is already made at the path's start, so the reagent is chemically bound there, and any barrier to that bond's forming is unknown.", "The first search's path had its top at -1.28 eV from the reactants apart in r²SCAN+rVV10, and a saddle at which none of the step's bonds was clearly changing. So the search was repeated from another seed. That gave a path whose saddles and end reach -0.61 eV, and whose reaction energy is -0.29 eV. It may have had no saddle, or a higher start. It was less sound or not clearly better, so this record gives the first. The first's reaction energy is -0.33 eV."], "states": {"about": "All of these are r²SCAN+rVV10's, unless a key names another method. An atom's number is its place in the cell, and a bonded neighbour is any atom within about 1.3 times the sum of the covalent radii, which at a saddle can be a mere contact. Energies count from the surface before the step, with any arriving gas far away. An imaginary wavenumber is from DFT's curvature along a direction that the optimiser's model gave, so its size is a lower limit. A slab's gap and edges are those of the whole thin slab at its k-points, surface states and underside included, so they aren't the material's own. Where a molecule has no bound empty level, its LUMO is a state of its box. The dipole is the whole cell's, and is positive where its positive end is on top.", "in_order": [{"state": "the surface before the step", "is": "a minimum", "lengths_Å": {"F97–La14": 2.36, "F97–La27": 2.41}, "bonded_neighbours_Å": {"La14": "9 F at 2.36 to 2.87", "La27": "F97 2.41, F82 2.43, F84 2.43, F74 2.44, F85 2.45, F86 2.53, F83 2.63, Cl107 2.92, Cl108 3.10", "F97": "La14 2.36, La27 2.41"}, "bader_charges_e": {"La14": 2.4, "La27": 2.35, "F97": -0.79}, "gap_eV": {"r²SCAN+rVV10": 5.87, "HSE06-D3(BJ)": 7.6}, "band_edges_from_the_vacuum_eV": {"r²SCAN+rVV10": {"highest_filled": -8.33, "lowest_empty": -2.46}, "HSE06-D3(BJ)": {"highest_filled": -8.98, "lowest_empty": -1.37}}, "dipole_e_Å": -0.29}, {"state": "the arriving gas", "is": "a molecule of AlC₂H₆Cl", "lengths_Å": {"Al109–Cl110": 2.11}, "bonded_neighbours_Å": {"Al109": "C115 1.94, C111 1.94, Cl110 2.11", "Cl110": "Al109 2.11"}, "bader_charges_e": {"Al109": 2.36, "Cl110": -0.85}, "homo_lumo_gap_eV": {"r²SCAN+rVV10": 5.82, "HSE06-D3(BJ)": 6.49}}, {"state": "the adsorbed complex", "is": "a minimum off the path, the lowest that was found with the gas whole, which may lie at another site", "energy_eV": -1.89, "lengths_Å": {"Al109–Cl110": 2.21, "Al109–F97": 1.81, "Cl110–La15": 3.01}, "bonded_neighbours_Å": {"La15": "9 F at 2.38 to 2.85, Cl110 3.01", "F97": "Al109 1.81, La27 2.52, La14 2.58", "Al109": "F97 1.81, C115 1.94, C111 1.97, Cl110 2.21", "Cl110": "Al109 2.21, La15 3.01"}, "bader_charges_e": {"La15": 2.37, "F97": -0.89, "Al109": 2.44, "Cl110": -0.81, "sum over the atoms from the gas": 0.1}, "gap_eV": {"r²SCAN+rVV10": 4.04, "HSE06-D3(BJ)": 5.81}, "dipole_e_Å": -0.48, "other_bonds_since_the_reactants": "La14–C111 and La15–Cl110 formed"}, {"state": "the path's start", "is": "a minimum", "energy_eV": -1.68, "lengths_Å": {"Cl110–La27": 3.15, "Al109–F97": 1.74, "Al109–Cl110": 2.38, "F97–La14": 2.41, "F97–La27": 5.29}, "other_bonds_since_the_reactants": "La14–Cl110 and La15–Cl110 formed"}, {"state": "the saddle", "is": "a saddle", "energy_eV": -1.28, "lengths_Å": {"Cl110–La27": 2.98, "Al109–F97": 1.69, "Al109–Cl110": 3.5, "F97–La14": 2.47, "F97–La27": 5.42}, "angles_deg": {"Al109–Cl110–La27": 158, "F97–La27–Cl110": 26, "Cl110–Al109–F97": 60, "La14–F97–Al109": 145, "La27–F97–Al109": 117}, "imaginary_wavenumber_per_cm": 57, "bonded_neighbours_Å": {"La14": "9 F at 2.41 to 2.85, Cl110 3.05", "La27": "F84 2.40, F82 2.42, F74 2.42, F85 2.43, F86 2.45, F83 2.68, F96 3.06, Cl107 2.93, Cl110 2.98, Cl108 3.06", "F97": "Al109 1.69, La14 2.47", "Al109": "F97 1.69, C111 1.93, C115 1.94", "Cl110": "La27 2.98, La14 3.05, La15 3.16"}, "bader_charges_e": {"La14": 2.39, "La27": 2.32, "F97": -0.88, "Al109": 2.42, "Cl110": -0.75}, "gap_eV": {"r²SCAN+rVV10": 5.05, "HSE06-D3(BJ)": 6.75}, "dipole_e_Å": -0.07, "other_bonds_since_the_reactants": "La15–Cl110 formed"}, {"state": "the path's end", "is": "a minimum", "energy_eV": -2.34, "lengths_Å": {"Cl110–La27": 2.89, "Al109–F97": 1.74, "Al109–Cl110": 4.34, "F97–La14": 2.43, "F97–La27": 5.4}, "bonded_neighbours_Å": {"La14": "9 F at 2.40 to 2.91, Cl110 2.99", "La27": "F84 2.41, F74 2.42, F82 2.43, F85 2.44, F86 2.47, F83 2.65, Cl110 2.89, Cl107 2.92, Cl108 3.04", "F97": "Al109 1.74, La14 2.43", "Al109": "F97 1.74, F95 1.81, C111 1.94, C115 1.96", "Cl110": "La27 2.89, La14 2.99, La15 3.12"}, "bader_charges_e": {"La14": 2.38, "La27": 2.31, "F97": -0.87, "Al109": 2.48, "Cl110": -0.72}, "gap_eV": {"r²SCAN+rVV10": 4.18, "HSE06-D3(BJ)": 5.88}, "dipole_e_Å": -0.49, "other_bonds_since_the_reactants": "La14–Cl110, La15–Cl110 and F95–Al109 formed"}, {"state": "the surface after the step", "is": "a minimum", "lengths_Å": {"Cl110–La27": 3.09}, "bonded_neighbours_Å": {"La14": "8 F at 2.43 to 2.77, Cl110 2.90", "La27": "F82 2.41, F84 2.42, F74 2.43, F85 2.46, F86 2.48, F83 2.52, Cl107 2.90, Cl110 3.09, Cl108 3.12", "Cl110": "La14 2.90, La27 3.09, La15 3.09"}, "bader_charges_e": {"La14": 2.37, "La27": 2.33, "Cl110": -0.74}, "gap_eV": {"r²SCAN+rVV10": 5.71, "HSE06-D3(BJ)": 7.46}, "band_edges_from_the_vacuum_eV": {"r²SCAN+rVV10": {"highest_filled": -8.34, "lowest_empty": -2.63}, "HSE06-D3(BJ)": {"highest_filled": -8.97, "lowest_empty": -1.51}}, "dipole_e_Å": -0.4, "other_bonds_since_the_reactants": "La14–Cl110 and La15–Cl110 formed"}, {"state": "the leaving gas", "is": "a molecule of AlC₂H₆F", "lengths_Å": {"Al109–F97": 1.66}, "bonded_neighbours_Å": {"F97": "Al109 1.66", "Al109": "F97 1.66, C115 1.94, C111 1.94"}, "bader_charges_e": {"F97": -0.89, "Al109": 2.41}, "homo_lumo_gap_eV": {"r²SCAN+rVV10": 6.16, "HSE06-D3(BJ)": 6.68}}]}, "structures": {"about": "Positions in Å of the reacting groups and the atoms that hold them, with the vacuum along +z. The minima and saddles are r²SCAN+rVV10's. The slab is periodic in its plane, so two bonded atoms may be printed a cell apart.", "the path's start": "La14 2.19 -1.27 14.56; La15 -0.13 2.43 14.48; La27 4.06 2.49 14.47; F95 -0.49 -2.69 15.63; F97 1.73 -1.58 16.91; Al109 1.20 -0.37 18.03; Cl110 2.02 1.31 16.55; C111 2.31 -0.25 19.60; H112 2.14 -1.09 20.28; H113 3.37 -0.25 19.35; H114 2.12 0.66 20.18; C115 -0.76 -0.32 17.97; H116 -1.12 -1.35 17.87; H117 -1.21 0.09 18.88; H118 -1.16 0.27 17.14", "the saddle": "La14 2.20 -1.20 14.55; La15 -0.12 2.40 14.50; La27 4.05 2.48 14.48; F95 -0.57 -2.78 15.72; F97 1.56 -1.70 16.88; Al109 0.49 -1.33 18.14; Cl110 2.13 1.23 16.39; C111 1.24 -1.77 19.86; H112 1.16 -2.85 20.05; H113 2.30 -1.53 19.90; H114 0.74 -1.27 20.68; C115 -1.29 -0.64 17.80; H116 -1.97 -1.48 17.59; H117 -1.69 -0.14 18.68; H118 -1.35 0.09 16.99", "the path's end": "La14 2.20 -1.19 14.60; La15 -0.11 2.40 14.53; La27 4.02 2.47 14.47; F95 -0.58 -2.87 15.85; F97 1.37 -1.58 16.85; Al109 -0.11 -2.25 17.48; Cl110 2.17 1.26 16.32; C111 0.25 -3.76 18.64; H112 -0.65 -4.33 18.89; H113 0.96 -4.46 18.18; H114 0.71 -3.45 19.59; C115 -1.51 -0.90 17.72; H116 -2.52 -1.33 17.60; H117 -1.51 -0.50 18.74; H118 -1.44 -0.01 17.09", "the deeper bound state": "La7 6.05 -1.14 14.59; La14 2.11 -1.29 14.52; La15 -0.04 2.46 14.49; La27 4.05 2.49 14.48; F38 2.32 -0.89 12.13; F54 3.94 -2.69 13.29; F55 0.53 -2.59 13.15; F58 2.14 -3.65 15.17; F74 4.34 2.22 12.09; F82 3.85 4.59 13.29; F83 2.01 1.68 13.28; F84 4.07 0.13 14.01; F85 1.99 3.73 15.00; F86 6.22 3.62 14.11; F89 0.03 0.01 14.05; F90 8.94 -2.76 15.91; F91 4.09 -1.85 15.71; F95 -0.17 -2.26 15.55; F97 6.75 -1.72 16.83; Cl107 5.98 1.41 16.31; Cl108 4.36 5.02 16.28; Al109 8.14 -2.50 17.52; Cl110 1.99 1.01 16.28; C111 9.33 -1.23 18.40; H112 9.45 -0.32 17.80; H113 8.96 -0.91 19.38; H114 10.33 -1.65 18.57; C115 7.63 -4.30 18.08; H116 6.90 -4.25 18.90; H117 7.13 -4.90 17.31; H118 8.47 -4.89 18.45"}, "notes_on_the_results": {"doubts": ["At the saddle none of the step's own bonds is clearly forming or breaking: each is either well beyond a bond's length or little changed by the unstable mode, in which H113 moves most. So it's either a very loose saddle or that of another motion on the way, such as a group's turning. Values that rest on it are this path's, and a better path may lie lower.", "DFT also converged a saddle 0.20 eV lower, on a proposed path that the kept run didn't follow. That may belong to only a part of the step or lead to a poorer product, or the barrier may be that much lower."]}, "run_times": ["search for low forms with the learned potential PET-MAD and D3(BJ), 3 runs (108 atoms): 1,321 to 1,923 s each on 16 vCPUs (AMD EPYC).", "r²SCAN+rVV10 relaxation, with the learned potential PET-MAD choosing the steps, 18 runs (108 to 118 atoms): 36 to 150 s each on 16 vCPUs (AMD EPYC, Intel Xeon).", "r²SCAN+rVV10 single point, with a search for lower electronic states, 25 runs (108 to 118 atoms): 62 to 221 s each on 16 vCPUs (AMD EPYC, AMD EPYC 9755, Intel Xeon).", "search for a molecule's low forms with the learned potential OrbMol-v2, 2 runs (10 atoms): 18 to 21 s each on 8 vCPUs (AMD EPYC).", "search for the step's paths with the learned potential PET-MAD and D3(BJ), 2 runs (118 atoms): 7,362 to 8,521 s each on 16 vCPUs (AMD EPYC).", "r²SCAN+rVV10 relaxation of a molecule in the DFT code, with the learned potential PET-MAD choosing the steps, 4 runs (10 atoms): 19 to 43 s each on 8 vCPUs (AMD EPYC, Intel Xeon).", "r²SCAN+rVV10 single point of a molecule in the DFT code, with a search for lower electronic states, 6 runs (10 atoms): 26 to 61 s each on 8 vCPUs (AMD EPYC, Intel Xeon).", "r²SCAN+rVV10 search for saddles and their ends in the DFT code, with the learned potential PET-MAD choosing the steps, 2 runs (118 atoms): 1,408 to 3,639 s each on 16 vCPUs (AMD EPYC).", "rev-vdW-DF2 single point of a molecule in the DFT code, with a search for lower electronic states, 5 runs (10 atoms): 18 to 37 s each on 8 vCPUs (AMD EPYC).", "RPBE single point of a molecule in the DFT code, with a search for lower electronic states, 5 runs (10 atoms): 11 to 16 s each on 8 vCPUs (AMD EPYC).", "HSE06-D3(BJ) single point of a molecule in the DFT code, with a search for lower electronic states, 5 runs (10 atoms): 29 to 37 s each on 8 vCPUs (AMD EPYC, Intel Xeon).", "ωB97M-V single point of a molecule in the DFT code, with a search for lower electronic states, 3 runs (10 atoms): 50 to 70 s each on 8 vCPUs (AMD EPYC).", "rev-vdW-DF2 single point, with a search for lower electronic states, 5 runs (108 to 118 atoms): 46 to 161 s each on 16 vCPUs (AMD EPYC, Intel Xeon).", "RPBE single point, with a search for lower electronic states, 5 runs (108 to 118 atoms): 44 to 58 s each on 16 vCPUs (AMD EPYC, Intel Xeon).", "HSE06-D3(BJ) single point, with a search for lower electronic states, 3 runs (108 to 118 atoms): 15 to 19 s each on one H100.", "ωB97M-V single point, with a search for lower electronic states, 2 runs (108 to 118 atoms): 37 to 47 s each on one H100.", "rev-vdW-DF2 single points on 4 structures in the DFT code, with a search for lower electronic states (118 atoms): 360 s on 16 vCPUs (Intel Xeon).", "RPBE single points on 4 structures in the DFT code, with a search for lower electronic states (118 atoms): 499 s on 16 vCPUs (Intel Xeon).", "HSE06-D3(BJ) single points on 4 structures in the DFT code, with a search for lower electronic states (118 atoms): 72 s on one H100.", "ωB97M-V single points on 4 structures in the DFT code, with a search for lower electronic states (118 atoms): 148 s on one H100.", "r²SCAN+rVV10 force constants by finite differences in the DFT code, 9 runs (108 to 118 atoms): 212 to 1,718 s each on 16 vCPUs (AMD EPYC, Intel Xeon).", "r²SCAN+rVV10 force constants by finite differences in the DFT code, 3 runs (10 atoms): 241 to 348 s each on 8 vCPUs (AMD EPYC, AMD EPYC 9755, Intel Xeon).", "rev-vdW-DF2 single points on 3 structures in the DFT code, with a search for lower electronic states (118 atoms): 228 s on 16 vCPUs (AMD EPYC).", "RPBE single points on 3 structures in the DFT code, with a search for lower electronic states (118 atoms): 131 s on 16 vCPUs (AMD EPYC).", "HSE06-D3(BJ) single points on 3 structures in the DFT code, with a search for lower electronic states (118 atoms): 55 s on one H100.", "ωB97M-V single points on 3 structures in the DFT code, with a search for lower electronic states (118 atoms): 113 s on one H100.", "search for bound states with the learned potential PET-MAD and D3(BJ) (118 atoms): 289 s on 16 vCPUs (Intel Xeon).", "ωB97M-V single point, with a search for lower electronic states, 3 runs (108 atoms): 36 to 40 s each on one H200.", "HSE06-D3(BJ) single point, with a search for lower electronic states, 2 runs (108 atoms): 14 to 15 s each on one H200.", "r²SCAN+rVV10 relaxation of a molecule in the DFT code, with the learned potential OrbMol-v2 choosing the steps, 2 runs (10 atoms): 19 to 28 s each on 16 vCPUs (AMD EPYC).", "a run of the DFT code that needed more memory, 2 runs (10 atoms): 33 to 49 s each on 8 vCPUs (AMD EPYC).", "ωB97M-V single point of a molecule in the DFT code, with a search for lower electronic states, 2 runs (10 atoms): 17 to 19 s each on one H200."]}